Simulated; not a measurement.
{"formula": "Eu3In2P4", "space_group": "Pnnm", "property": "relaxed structure and ground state", "method": {"name": "PBE", "program": "VASP 6.6.1", "in_general": "The crystal is relaxed with density functional theory in VASP, a plane-wave PAW code, using PBE, a GGA functional, with spin. DFT starts from a learned potential's guess (PET-MAD or PET-OMat) where that lies near the starting structure, and from the starting structure too where the guess goes far. A few collinear magnetic orders are tried wherever a moment survives, and the relaxation keeps the starting symmetry unless such an order lowers it. All this is at 0 K, for perfectly ordered crystals, without zero-point energy, spin–orbit coupling, a Hubbard U or long-range dispersion forces. VASP gives the energies, forces and stresses, and our own optimiser moves the atoms and the cell, with the stress corrected for the finite cutoff."}, "structure": {"cell": {"a": 6.569, "b": 15.977, "c": 4.304}, "sites": [["Eu", "2a", 0, 0, 0], ["Eu", "4g", 0.2949, 0.1973, 0], ["In", "4g", 0.1432, 0.4111, 0], ["P", "4g", 0.2264, 0.8289, 0], ["P", "4g", 0.2504, 0.5705, 0]], "relaxed_in": "PBE", "starting_structure": "a measured one from the Crystallography Open Database", "before_relaxation": {"space_group": "Pnnm", "cell": {"a": 6.699, "b": 16.097, "c": 4.271}, "sites": [["Eu", "2a", 0, 0, 0], ["Eu", "4g", 0.2901, 0.1985, 0], ["In", "4g", 0.1376, 0.4138, 0], ["P", "4g", 0.2395, 0.8324, 0], ["P", "4g", 0.2425, 0.5687, 0]]}}, "values": {"volume_Å3_per_atom": 25.1, "density_g_per_cm3": 5.95, "formation_energy_eV_per_atom": -0.885, "band_gap_eV": 0.0, "magnetic_order": "ferromagnetic", "net_spin_moment_μB_per_formula_unit": 20.89, "largest_atomic_spin_moment_μB": 6.73}, "measured": ["Measured at 90 K: a = 6.699 Å, b = 16.097 Å and c = 4.271 Å (Jiang et al., Inorganic Chemistry, 2005; COD 4309280). The relaxed volume is 1.9% smaller. In the measured cell, the relaxed fractional coordinates put every atom within 0.11 Å of its measured place."], "notes_on_the_results": {"notes": ["Relaxed Eu₃In₂P₄: space group Pnnm, 18 atoms in the primitive cell, 25.10 Å³ per atom, 5.95 g/cm³", "Neighbours: Eu1 has 6 P (4 at 2.93 and 2 at 3.11 Å), 4 In at 3.48 Å and 2 Eu at 3.70 Å [EuP₆ octahedron, angles 85 to 95°]. Eu2 has 6 P at 2.97 to 3.45 Å, 3 In (1 at 3.56 and 2 at 3.59 Å) and 1 Eu at 3.70 Å [EuP₆ octahedron, uneven bonds, angles 79 to 98°]. In has 4 P (1 at 2.60, 1 at 2.64 and 2 at 2.66 Å), 1 In at 3.41 Å and 5 Eu (2 at 3.48, 1 at 3.56 and 2 at 3.59 Å) [InP₄ tetrahedron, angles 99 to 113°]. P1 has 2 In at 2.66 Å (108° apart) and 5 Eu at 3.01 to 3.45 Å. P2 has 2 In at 2.60 and 2.64 Å (81° apart) and 4 Eu (2 at 2.93 and 2 at 2.97 Å).", "Formation energy: −0.885 eV per atom, from bcc Eu (space group Im-3m, antiferromagnetic in PBE), tetragonal In (space group I4/mmm) and black P (space group Cmce; measured enthalpies usually start from red P or else from white P, which lies higher).", "Magnetism: ferromagnetic, with a net moment of 20.89 μB per formula unit (μ₀M = 1.078 T). The moments within atomic spheres, whose radii are about 0.4 of each atom's shortest bond and so grow with it, are Eu1 6.65, Eu2 6.73, P2 −0.04 μB.", "This is the lowest state found from 11 collinear starts. On the structure relaxed from parallel spins, rougher runs with fewer k-points give the states these energies in meV per Eu, by the share of pairs that are opposed: parallel, 0; none of Eu1–Eu2 at 3.70 Å and all of Eu2–Eu2 at 4.27 Å, +12.8; half of Eu1–Eu2 at 3.70 Å and all of Eu2–Eu2 at 4.27 Å, +17.3; all of Eu1–Eu2 at 3.70 Å and none of Eu2–Eu2 at 4.27 Å, +20. With each relaxed and with the full k-points, the best other state lies 11.8 meV per Eu higher. The list leaves out further states, from +19.5 up.", "Band gap (PBE): none, as the valence and conduction bands overlap, by at least 0.37 eV. The density of states at the Fermi level, averaged over about 0.1 eV, is 0.26 per eV per atom. Its spin polarisation is 65%, in favour of the majority spin. It isn't a half-metal: the minority spin has a gap of 0.83 eV, but the Fermi level lies 0.27 eV above it. But PBE puts europium's filled 4f states too high, which often closes a gap, and makes what is said of the two spins unreliable. The electrons here nearly fill whole bands, so the real crystal may well be a semiconductor."], "on_the_method": {"caveats": ["The density of states at the Fermi level, averaged over about 0.1 eV, is 0.26 per eV per atom. Its spin polarisation is 65%, in favour of the majority spin. It isn't a half-metal: the minority spin has a gap of 0.83 eV, but the Fermi level lies 0.27 eV above it. But PBE puts europium's filled 4f states too high, which often closes a gap, and makes what is said of the two spins unreliable."]}}, "run_times": {"this_calculation": ["VASP, PBE single point, 16 runs (spin-polarised): from 3.5 min (18 atoms, 12 k-points, light settings) to 4.3 h (72 atoms, 16 k-points, light settings) on 32 vCPUs, summing to 9.5 h.", "The learned potential PET-OMat, finite-difference Hessian to precondition DFT's relaxation, 2 runs (18 atoms): 8 to 10 s each on 4 vCPUs.", "VASP, PBE relaxation, 2 runs (18 atoms, spin-polarised): 19 min (100 k-points, 2 steps) and 22 min (48 k-points, 3 steps) on 32 vCPUs (AMD EPYC).", "VASP, PBE single point with band energies (18 atoms, 100 k-points, bands at 90 k-points, spin-polarised): 64 min on 32 vCPUs (AMD EPYC).", "Together these used 361 vCPU-hours."]}}